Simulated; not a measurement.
{"formula": "Mg4CdS5", "space_group": "I-4m2", "property": "band gap", "method": {"name": "HSE06, without phonons or spin–orbit coupling, but for the values that name the coupling", "program": "dft", "known_error": "In our tests on 150 semiconductors to which it gave 1 to 4 eV, HSE06 missed the measured gap by 0.3 eV on average, and was up to about 1 eV too narrow in ionic ones."}, "values": {"band_gap_eV": 3.74, "gap_type": "direct", "valence_top_at": "Γ", "conduction_bottom_at": "Γ", "least_direct_gap_eV": 3.74, "band_gap_with_spin_orbit_eV": 3.72}, "structure": {"cell": {"a": 4.037, "c": 28.479}, "sites": [["Mg", "4e", 0, 0, 0.2009], ["Mg", "4e", 0, 0, 0.3974], ["Cd", "2a", 0, 0, 0], ["S", "2c", 0, 0.5, 0.25], ["S", "4f", 0, 0.5, 0.054], ["S", "4f", 0, 0.5, 0.6517]], "relaxed_in": "r²SCAN", "starting_structure": "a calculated one, made by putting other elements into a structure from the Materials Project or the Crystallography Open Database and relaxing it with the learned potential PET-OMat"}, "ground_state": {"method": "r²SCAN", "program": "dft", "energy_above_hull_meV_per_atom": 27, "band_gap_eV": 3.25, "magnetic_order": "none"}, "notes_on_the_results": {"notes": ["The gap with spin–orbit coupling is HSE06's, less the 0.02 eV that the coupling takes from the gap in r²SCAN on this structure.", "The remaining notes are on the crystal's structure and ground state.", "Another structure of this formula, one from Alexandria in space group P3m1, lies 5 meV per atom below the crystal."]}, "run_times": {"this_property": ["HSE06 single point (10 atoms, 25 k-points): 9 s on 16 vCPUs (AMD EPYC).", "r²SCAN+SOC single point with band energies (10 atoms, 49 k-points, with a search for the band edges): 47 s on 16 vCPUs (AMD EPYC).", "Together these used 15 vCPU-minutes.", "Of these, the runs added for a study of the band edges with spin–orbit coupling used 13 vCPU-minutes."]}}